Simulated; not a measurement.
{"formula": "LiSrGa", "space_group": "I4/mmm", "property": "optical response and colour of a metal", "method": {"name": "r²SCAN", "program": "dft", "known_error": "In our tests on 21 metals, its reflectance near 633 nm missed the measured one by 4 percentage points in the median, but by 19 to 28 in copper, TiN and AuAl₂, and in an earlier test by 38 in VN."}, "notes": ["The spectrum is that of independent particles, without local fields or spin–orbit coupling. The free electrons' damping isn't calculated, but taken as 0.1 eV. The transitions between bands are smeared by 0.1 eV, and their lifetimes, which would smooth peaks and dips, are left out.", "A reflectance is a flat surface's at normal incidence, and the colour is that of its mirror reflection in daylight. They and ε are means over polarisations. The film is free-standing and has that mean ε, and the sunlight is AM1.5G. The sphere is far smaller than the wavelength, and a value for a range is a mean over photon energy. The dip is the lowest clear local minimum from 390 to 750 nm, and its place is only rough.", "The lowest plasmon is taken as the first energy at which ε₁ rises through zero with an ε₂ under 2, or under 5 if that zero is sharp. The strongest peak of energy loss can lie far higher. Over 8 eV ε₁ often grazes zero, so the plasmon can be many eV wide, and another zero could have counted. Its energy hasn't been tested against measurement."], "values": {"unscreened_plasma_energy_of_free_electrons_eV": 3.1, "least_unscreened_plasma_energy_over_polarisations_eV": 1.42, "polarisation_of_plasmon_and_onset": "across c", "lowest_plasmon_eV": 10.57, "interband_onset_eV": null, "reflectance_percent": {"450 nm": 54, "550 nm": 52, "633 nm": 55, "650 nm": 56}, "permittivity_at_633_nm": {"ε1": -4.4, "ε2": 18}, "dip_in_reflectance": {"wavelength_nm": 560, "reflectance_percent": 52}, "interband_ε2": {"0.5 eV": 9.7, "0.75 eV": 4.7, "1 eV": 7.1, "1.25 eV": 22, "1.5 eV": 27, "2 eV": 17, "3 eV": 6.0, "5 eV": 3.6}, "plasmonic_quality_−ε1/ε2_at_633_nm": 0.24, "colour_CIELAB": {"L*": 78, "a*": 0, "b*": -1, "C*": 1}, "sunlight_absorbed_by_an_opaque_piece_percent": 47, "daylight_through_a_10_nm_film_percent": 28, "width_of_hyperbolic_range_eV": 0.54, "absorption_of_a_small_sphere_in_water_um2_per_um3": {"400 to 700 nm": 23, "700 to 1350 nm": 6.2}, "mean_interband_ε2_from_800_to_2500_nm": 13}, "structure": {"cell": {"a": 4.731, "c": 14.099}, "sites": [["Li", "4c", 0, 0.5, 0], ["Sr", "4e", 0, 0, 0.1717], ["Ga", "4e", 0, 0, 0.4084]], "relaxed_in": "r²SCAN", "starting_structure": "a calculated one from the Open Quantum Materials Database"}, "ground_state": {"method": "r²SCAN", "program": "dft", "energy_above_hull_meV_per_atom": 0, "magnetic_order": "none"}, "notes_on_the_results": {"notes": ["The free electrons' plasma energy is 3.10 eV (3.7 across c and 1.4 along c). The plasmon is given for light polarised across c, where the crystal conducts best. That polarisation's ε₁ first rises through zero at 0.95 eV, but with an ε₂ of 5.5 that is too damped to count as a plasmon. The lowest zero that is sharp, or has little loss, is the plasmon at 10.57 eV.", "Up to 8 eV, the mean ε₂ of the transitions between bands has local peaks of 27 at 1.5 eV and 6.1 at 4.5 eV. For light polarised across c, the ε₂ of the transitions between bands is already over 1 at 0.3 eV, the lowest energy that is looked at, so no onset is given. A clear window, in which it stays under 1 just above the plasmon, is looked for only where the plasmon lies under 5 eV.", "At 633 nm, by axis, ε is −0.43 + 14i across c and −12 + 26i along c. Depending on the polarisation, it reflects 49% across c and 68% along c, a contrast of 19 points.", "Between 0.5 and 5 eV, a small sphere of it in water absorbs with its most prominent peak at 3.62 eV, where its cross-section for each volume is 84 μm² per μm³ and ε is −3.6 + 2.8i for the polarisation that absorbs most. By 5 eV that cross-section has risen further, to 170. The sphere's plasmon needs ε₁ near −3.5 and a small ε₂.", "From 0.31 eV to 0.85 eV the crystal is hyperbolic: ε₁ is negative for one polarisation and positive for another, and in both larger in size than ε₂. The loss matters least at 0.44 eV, where ε is −54 + 26i across c and 20 + 9.5i along c. Its lower end is set by the positive ε₁, and just beyond it ε is 11 + 13i along c. Its upper end is set by the negative ε₁, and just beyond it ε is −5.1 + 5.7i across c."]}, "run_times": {"this_property": ["r²SCAN single point with independent-particle optics (6 atoms, 400 k-points, 200-point k-mesh for the optics, 82 bands, k·p interpolation between the k-points): 69 s on 4 vCPUs (Intel Xeon)."]}}